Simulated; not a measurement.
{"material": "amorphous Zr₄₈Al₃₂Hf₂₀ oxide", "nominal_atomic_percent": {"Al": 11.27, "Hf": 7.04, "O": 64.79, "Zr": 16.9}, "how_its_cells_were_made": "The learned potential PET-MAD-S 1.6 cooled 6 melts of about 100 atoms (starting temperature 3300 to 4100 K) at 74 to 91 K/ps, with its pressure corrected to DFT's, to 45% of their starting temperature, and then to 300 K in a few ps. VASP, in r²SCAN+rVV10 without spin, then relaxed each glass's atoms and volume at 0 K. Springs kept the hot anions from pairing. So fast a quench leaves more disorder than a real glass has, and the composition may really crystallise or unmix.", "cell": "Number 6 of 6. One cell's values scatter about the glass's.", "atoms_in_the_cell": {"Al": 12, "Hf": 7, "O": 66, "Zr": 17}, "structure": {"method": "A learned potential's quench, last relaxed in r²SCAN+rVV10 by our DFT code.", "cubic_cell_side_angstrom": 10.714, "positions_angstrom": {"Al": [[6.86, 6.73, 6.72], [1.67, 2.65, 2.31], [5.32, 7.86, 9.19], [5.49, 5.95, 4.45], [7.77, 7.66, 0.36], [9.16, 8.99, 5.97], [9.05, 0.39, 4.45], [4.75, 6.72, 1.41], [2.88, 4.51, 0.22], [1.53, 4.89, 8.72], [7.28, 5.93, 2.42], [10.34, 2.77, 5.73]], "Hf": [[10.2, 10.0, 9.97], [4.71, 0.28, 3.51], [4.14, 9.83, 6.51], [4.62, 3.31, 2.28], [7.61, 3.92, 7.36], [4.36, 4.98, 7.54], [10.02, 8.58, 2.35]], "O": [[0.27, 6.02, 8.24], [5.42, 6.7, 7.9], [6.25, 10.1, 2.47], [7.91, 8.29, 7.24], [3.35, 4.61, 9.25], [2.76, 2.87, 0.86], [4.95, 9.27, 8.25], [5.93, 5.16, 6.06], [8.97, 8.08, 4.38], [3.98, 5.13, 1.4], [10.37, 7.67, 6.34], [5.31, 9.56, 4.86], [9.29, 2.13, 4.45], [3.73, 5.95, 4.47], [7.98, 7.64, 2.17], [6.52, 6.2, 0.69], [3.57, 3.57, 6.22], [0.64, 0.75, 9.16], [0.63, 9.08, 0.77], [4.42, 7.58, 10.61], [6.37, 0.39, 10.23], [9.37, 1.09, 0.18], [0.15, 4.36, 5.24], [2.39, 5.67, 7.12], [1.33, 5.28, 10.58], [7.72, 2.77, 9.1], [8.8, 0.12, 8.56], [6.0, 4.61, 3.2], [7.47, 2.06, 2.22], [1.29, 6.43, 4.62], [3.06, 9.86, 3.65], [4.44, 1.31, 1.82], [5.62, 3.42, 7.85], [1.0, 3.21, 8.5], [2.85, 3.44, 3.43], [2.1, 10.25, 6.93], [5.6, 3.19, 0.37], [3.72, 0.88, 5.43], [10.37, 6.59, 2.58], [7.54, 5.42, 8.86], [6.41, 7.33, 5.18], [5.44, 2.21, 4.0], [9.19, 6.72, 10.52], [3.4, 10.41, 0.01], [6.95, 8.34, 9.66], [9.55, 3.95, 10.27], [5.69, 7.03, 2.93], [3.72, 1.55, 8.56], [9.39, 2.9, 7.19], [3.05, 8.16, 5.97], [0.38, 3.78, 2.15], [8.26, 4.62, 1.63], [8.25, 5.3, 3.97], [10.41, 8.57, 8.65], [1.14, 1.9, 5.9], [8.49, 5.79, 6.63], [3.16, 7.61, 1.99], [8.97, 10.35, 2.86], [1.23, 1.19, 3.12], [5.87, 0.54, 7.05], [10.3, 10.39, 5.48], [7.13, 2.85, 5.7], [0.82, 8.91, 3.67], [7.83, 10.14, 5.28], [8.72, 9.28, 0.53], [2.32, 8.03, 9.08]], "Zr": [[2.24, 4.62, 5.03], [6.99, 8.75, 3.86], [1.48, 7.69, 7.37], [9.24, 6.87, 8.43], [4.54, 1.33, 10.42], [10.32, 5.16, 1.06], [2.62, 7.8, 3.93], [7.36, 4.24, 10.52], [5.19, 2.23, 6.16], [9.77, 2.3, 9.2], [1.92, 1.45, 7.8], [1.49, 0.09, 4.69], [7.63, 3.29, 3.75], [9.93, 6.23, 4.78], [6.98, 10.17, 8.37], [7.75, 0.4, 1.2], [2.63, 8.67, 0.24]]}}, "density": {"method": "The volume that VASP's r²SCAN+rVV10 gave after the learned potential's quench.", "known_error": "It was 4% from the measured density (root mean square) in 45 oxide glasses and dense films.", "g_per_cm3": 5.64}, "thermal_conductivity": {"method": "Calculated by the harmonic theory of Allen and Feldman, in r²SCAN+rVV10 without spin, by our plane-wave PAW DFT code. That relaxed the cell's atoms again at its volume, to 0.003 eV/Å, and found its force constants by perturbation theory, at 500 eV and Γ. They were interpolated to 4×4×4 wavevectors, with the long-ranged forces of the Born charges. A mode's diffusivity sums its couplings to the others by the heat flux, and we gave that sum's delta function a Gaussian's standard deviation of 1.2 meV, which is four spacings of the lower half of the modes. The modes have Bose–Einstein statistics, and the structure is frozen at every temperature. Anharmonicity, the long free paths of sound waves, any electrons' heat and a film's interfaces are left out.", "known_error": "It usually reads low, and it failed its check on films. For about 55 bulk oxide glasses at room temperature, it gave a median 0.8 of the measured value, and 0.65 to 1.1 for eight in ten. About a quarter of those were measured as diffusivities, which we multiplied by our own heat capacities. For 19 oxide and nitride films the median was 0.8 too, but that range was 0.5 to 1.6, and it predicted the changes between one laboratory's films no better than assuming none. In–Zn and In–Ga–Zn oxides read 0.45 to 0.75, and no oxide of Hf or Zr could be checked. Other temperatures are nearly unchecked, and the cold values can be much lower still, as Si₃N₄'s was at 100 K.", "at_300_k_w_per_m_k": 0.965, "along_x_y_and_z_at_300_k_w_per_m_k": [0.942, 0.986, 0.967], "by_temperature_w_per_m_k": {"100 K": 0.421, "150 K": 0.621, "200 K": 0.774, "250 K": 0.885, "300 K": 0.965, "400 K": 1.07, "500 K": 1.12, "600 K": 1.16}}, "dielectric_response": {"method": "Perturbation theory in r²SCAN+rVV10 by our DFT code, on a shifted 2×2×2 mesh, with the ions' part from the harmonic modes at Γ. One soft mode can dominate that part in a cell.", "known_error": "These weren't themselves checked against measurements. In 356 oxide cells both constants were a median 2% above those of a method in VASP, whose static constant erred by about 25% against measured oxides. That one was 1.6 to 1.8 times too high for five of nine films with much La or Zr, and only 0.4 to 0.6 of the four highest measured constants, those of Nb₂O₅, SrTa₂O₆, LaLuO₃ and a bismuth borate.", "electronic_dielectric_constant": 4.07, "static_dielectric_constant": 17.3, "mean_born_charges_e": {"Al": 2.98, "Hf": 4.85, "O": -2.37, "Zr": 5.1}}, "run_times": ["r²SCAN+rVV10 relaxation, perturbation theory with a field and Allen–Feldman sums in our DFT code (102 atoms): 474 s on 16 vCPUs (AMD EPYC)."]}